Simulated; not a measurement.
{"material": "amorphous Ga₂O₃ on 3C-SiC", "family": "amorphous insulators on silicon, germanium and other cubic channels", "design": {"channel": "3C-SiC", "host": "Ga", "guest": null, "share": 0.2, "nitrogen": 0}, "what": "band alignment of amorphous Ga₂O₃ and 3C-SiC(001), as the mean of 10 stacks", "method": "A stack is periodic, with two abrupt interfaces on 3C-SiC(001), and has no native oxide, interlayer, hydrogen or fixed charge. Both of the channel's faces end in Si. The insulator has just enough extra anions to take the electrons of the faces' cut bonds. The insulator was melted and quenched between the faces by the learned potential PET-MAD, with every mass set to 25 u, under restraints that keep the channel whole, its back bonds free of anions, the anions apart and the film unpolarised. Then r²SCAN relaxed it for up to about eight steps at one k-point, with the channel's inner planes held, and lined up the two sides by the potentials at their atoms. The insulator's edges are medians over 6 cells of the glass alone, which PET-MAD quenched and r²SCAN relaxed. They are from PBE0 with 1/ε∞ of exact exchange, in one snapshot of PET-MAD's zero-point and 300 K vibrations. The channel's edges are HSE06's at r²SCAN's lattice, with the valence edge raised as spin–orbit coupling raises r²SCAN's. The code is our DFT code, but for the channel's lattice and spin–orbit shift and the glass's ε∞, which are VASP's. The optical permittivity is from r²SCAN in VASP.", "check_against_measurements": {"summary": "This method failed its check, against internal photoemission from one group on 12 channels and photoemission from seven groups on silicon. Between channels, a change in the insulator's conduction edge over the channel's valence edge was 0.68 eV off (root mean square), where 0.5 was allowed and predicting no change gives 0.70. A change of insulator was 0.69 eV off for electrons, against 0.64, and 0.87 for holes, against 0.92. Without silica, both were about twice as far off as predicting no change. Against internal photoemission, the conduction edges of insulators other than silica lay 0.5 eV too low on silicon, on average, and 0.5 eV too high on germanium. Barriers for holes were 0.7 eV too high on average, and Al₂O₃'s and HfO₂'s on silicon 0.9 to 2.3 eV too high. Nine of the alloy channels weren't compared, SiGe among them. The channel's gap, which the barrier for electrons subtracts, is unchecked, as are the density, the permittivity and the bonds.", "properties": {}}, "caveats": ["The potential feels no long-range field, and it sets where the ions near the interface end up, and so the interface's dipole. Melting eight pairs again in r²SCAN moved their mean barriers by up to 0.7 eV, and the standard errors leave that out.", "A stack has a gap if r²SCAN gives it over 0.3 eV at its one k-point. The others are averaged in, and the mean is unsound if they are the majority.", "By our own rule, a cell is partly crystallised if its cations' strongest Bragg peak is over half a perfect crystal's. Glassy ones have 0.15 to 0.4 of it, and some lie between.", "The hybrid's gaps of these glasses can miss those of real films by about 2 eV either way. Silica's is 9.9 eV against a measured 8.9 (Afanas'ev and Stesmans, 2000)."], "percent_of_stacks_with_a_gap": 100.0, "channel_gap_ev": 2.221, "values": {"electron_barrier_ev": -0.382, "hole_barrier_ev": 2.847, "insulator_gap_ev": 4.686, "density_g_cm3": 4.987, "optical_permittivity": 3.396}, "standard_errors_of_sampling": {"electron_barrier_ev": 0.151, "hole_barrier_ev": 0.14, "insulator_gap_ev": 0.081, "density_g_cm3": 0.094, "optical_permittivity": 0.054}, "standard_deviation_between_stacks_ev": 0.435, "with_the_glass_edges_from": {"r2scan": {"electron_barrier_ev": -1.14, "hole_barrier_ev": 1.491}, "hse06": {"electron_barrier_ev": -0.789, "hole_barrier_ev": 2.295}, "dielectric_dependent_pbe0_at_rest": {"electron_barrier_ev": -0.31, "hole_barrier_ev": 3.0}}, "partly_crystallised_but_counted_with_the_rest": {"stacks": "1 of 10", "cells_of_the_glass": "0 of 6"}, "definitions": "The barrier for holes is the channel's valence edge less the insulator's, and that for electrons is the insulator's conduction edge less the channel's. By our own rule, the glass's valence edge passes over one filled level for every 20 anions, which in oxides usually puts it 0.2 to 0.7 eV under the highest, and with nitrogen can put it further. Its conduction edge passes over up to as many empty levels that are spread over fewer than ten atoms.", "run_times": ["r²SCAN and HSE06 on the channel's crystal in our DFT code (8 atoms): 9 s on 16 vCPUs (AMD EPYC).", "melt, quench and vibrations of the glass with PET-MAD, 6 runs (125 atoms): 2,142 to 2,286 s each on 4 vCPUs (AMD EPYC).", "r²SCAN relaxation of the glass in our DFT code, 6 runs (125 atoms): 135 to 645 s each on 16 vCPUs (AMD EPYC, Intel Xeon).", "levels of the glass in our DFT code, once with HSE06 and twice with dielectric-dependent PBE0, 6 runs (125 atoms): 434 to 827 s each on 16 vCPUs (AMD EPYC).", "melt and quench of the insulator on the channel with PET-MAD, 10 runs (250 atoms): 698 to 1,848 s each on 16 vCPUs (AMD EPYC, Intel Xeon).", "r²SCAN relaxation of the stack in our DFT code, 10 runs (250 atoms): 93 to 293 s each on 16 vCPUs (AMD EPYC, Intel Xeon)."]}